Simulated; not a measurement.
{"formula": "Na2CaNpCl8", "space_group": "P2/m", "property": "magnetic ground state among collinear orders", "method": {"name": "r²SCAN+rVV10", "program": "dft", "known_error": "On compounds of Ce, Yb and the actinides in our tests, it told rightly whether a magnet has a net moment or is an antiferromagnet in 29 of 41, and gave moments to 30 of 43 that have no magnetic order."}, "notes": ["The moments are spins alone, and a site's is that within a sphere whose radius is about 0.4 of its atom's shortest bond.", "The values with spin–orbit coupling rest on a further run, with no atom moved and the spins started along c. All the others leave it out. A small change in an actinide's spin doesn't show that the coupling matters little.", "A partly filled 5f shell has several states in r²SCAN, and a calculation can end in one that is up to 0.1 eV per atom above the lowest, with another gap and another ranking of the magnetic orders.", "The moments on neptunium are the spins alone, without the orbital moment, which opposes the spin and is usually as large or larger. The real moments on neptunium, and their order, may be quite different, or they may vanish.", "r²SCAN puts the filled 5f levels of neptunium too high and the empty ones too low, so the real gap may be much wider than r²SCAN's, as it was by 1.5 to 2 eV in our tests of three dioxides.", "With spin–orbit coupling a gap in r²SCAN+rVV10 is usually too narrow, so it needn't be nearer the real one than the gap without."], "caution": "Some of these results are doubtful; see the notes after them.", "values": {"magnetic_order": "ferromagnetic", "kind_of_order_is_decided_in_this_method": false, "net_moment_μB_per_formula_unit": 3.0, "magnetisation_T": 0.11, "site_moments_μB": {"Np": 2.86}, "with_spin_orbit": {"sizes_of_spin_moments_μB": {"Np": 2.71}, "net_spin_moment_μB_per_formula_unit": 2.87}, "without_it_on_the_same_k_points": {"sizes_of_spin_moments_μB": {"Np": 2.86}, "net_spin_moment_μB_per_formula_unit": 3.0}, "list_of_orders": [{"order": "spins opposed in all of the Np–Np pairs at 6.15 Å, none at 6.47 Å and all at 8.25 Å", "energy_meV_per_magnetic_atom": -196}, {"order": "spins opposed in none of the Np–Np pairs at 6.15 Å, all at 6.47 Å and all at 8.25 Å", "energy_meV_per_magnetic_atom": -196}, {"order": "spins opposed in all of the Np–Np pairs at 6.15 Å, all at 6.47 Å and none at 8.25 Å", "energy_meV_per_magnetic_atom": -196}, {"order": "spins opposed in all of the Np–Np pairs at 6.15 Å, all at 6.47 Å and all at 8.25 Å", "energy_meV_per_magnetic_atom": -196}, {"order": "parallel spins", "energy_meV_per_magnetic_atom": 0}]}, "structure": {"cell": {"a": 6.153, "b": 8.247, "c": 6.47, "beta": 92.24}, "sites": [["Na", "2i", 0, 0.2368, 0], ["Ca", "1g", 0.5, 0, 0.5], ["Np", "1h", 0.5, 0.5, 0.5], ["Cl", "2m", 0.2392, 0, 0.1719], ["Cl", "2n", 0.2449, 0.5, 0.171], ["Cl", "4o", 0.2677, 0.2657, 0.6544]], "relaxed_in": "r²SCAN+rVV10", "starting_structure": "a calculated one from the Alexandria database"}, "ground_state": {"method": "r²SCAN+rVV10", "program": "dft", "energy_above_hull_meV_per_atom": 37}, "notes_on_the_results": {"notes": ["By their coarse meshes of k-points, the list's energies can be several meV off.", "The magnetic order is undecided, since the states that were compared may fill their orbitals differently. The values are for the one that ends lowest.", "This is the lowest state found from nine collinear starts. The list's distances and energies, per Np, are from rougher runs with fewer k-points, on the structure relaxed from parallel spins. With the two compared states relaxed and with the full k-points, the best other state lies 193 meV per Np higher. The list leaves out further states, from −0.7 up.", "The rougher runs and the final ones disagree by far more than their k-points explain, so they probably reached different fillings of the orbitals. So the differences from parallel spins in the list aren't couplings of the spins, and the order is in doubt."]}}